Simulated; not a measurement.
{"formula": "As4S3", "space_group": "Pnma", "property": "the elastic constants, and the bulk, shear and Young's moduli", "method": {"name": "small strains, starting from the crystal as relaxed in optB88-vdW", "program": "VASP 6.6.1", "run_in": "optB88-vdW", "as_run": ["VASP strained the relaxed crystal, in optB88-vdW."], "in_general": "The cell is strained slightly along each independent direction, its atoms are relaxed, and the elastic constants are read from the stresses, in the ground state's own method and magnetic order. The moduli are Hill's means for a dense polycrystal at 0 K. They say how a perfect crystal gives at first, and nothing of when it yields or breaks. Our DFT code, VASP or ABINIT gives the forces and stresses, and our own scripts fit the constants to them. Outside our DFT code they also relax the atoms, and they correct VASP's stress for its cutoff.", "caveats": ["The moduli of chains, molecules or separate atoms can depend strongly on how dispersion forces are treated. In our tests on seven such crystals, rVV10 multiplied r²SCAN's bulk modulus by 1.0 to 2.1, most in a noble gas and least in those with hydrogen bonds.", "Another known form has the same space group, so a measurement may be of that."]}, "notes": ["VASP strained the relaxed crystal, in optB88-vdW.", "The moduli of chains, molecules or separate atoms can depend strongly on how dispersion forces are treated. In our tests on seven such crystals, rVV10 multiplied r²SCAN's bulk modulus by 1.0 to 2.1, most in a noble gas and least in those with hydrogen bonds."], "structure": {"cell": {"a": 9.081, "b": 8.016, "c": 10.301}, "sites": [["As", "4c", 0.03, 0.25, 0.0746], ["As", "4c", 0.1597, 0.25, 0.559], ["As", "8d", 0.1424, 0.5916, 0.7778], ["S", "4c", 0.4041, 0.25, 0.6133], ["S", "8d", 0.1678, 0.0362, 0.4121]], "relaxed_in": "optB88-vdW", "starting_structure": "a measured one from the Crystallography Open Database"}, "values": {"bulk_modulus_in_GPa": 11, "shear_modulus_in_GPa": 5, "Young's_modulus_in_GPa": 13}, "notes_on_the_results": {"notes": ["Elastic constants in GPa (atoms relaxed under strains of about 1%, x along a and y in the plane of a and b): C₁₁ = 18.3, C₁₂ = 8.4, C₁₃ = 7.7, C₂₂ = 12.8, C₂₃ = 9.5, C₃₃ = 14.5, C₄₄ = 7.2, C₅₅ = 9.0, C₆₆ = 7.0.", "A polycrystal, by Hill's mean: bulk modulus 10.7 GPa, shear modulus 5.2 GPa, Young's modulus 13.5 GPa, Poisson's ratio 0.29."]}, "run_times": {"this_calculation": ["The learned potential PET-OMat, finite-difference Hessian to precondition DFT's relaxation, 7 runs (28 atoms): 12 to 16 s each on 4 vCPUs (AMD EPYC), summing to 1.8 min.", "VASP, optB88-vdW relaxation in a fixed cell for the elastic constants, 7 runs (28 atoms, 36 k-points): from 7.4 min (3 steps) to 26 min (5 steps) on 32 vCPUs, summing to 1.7 h.", "Together these used 55 vCPU-hours."]}}